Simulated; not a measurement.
{"formula": "SiSeS", "space_group": "C2/m", "property": "Seebeck coefficient against doping and temperature", "of": {"carriers": "electrons"}, "method": {"name": "Boltzmann equation at a constant relaxation time, on HSE06's bands with spin–orbit coupling, as our own script fitted them to its levels and r²SCAN's", "program": "The DFT code and BoltzTraP2 26.3.1"}, "notes": ["BoltzTraP2 interpolated the bands from 407 k-points that symmetry leaves distinct, and misses further points near the edges by about 1 meV.", "Each mass is that of one parabolic band with as many electrons and the same conductivity or Seebeck coefficient.", "The values without an axis are for grains of all orientations side by side. In so low a symmetry the axes are the conductivity's principal ones, which are found anew at each doping and temperature.", "While one sign of carrier conducts, the coefficient depends on how the relaxation time changes with energy, and not on its length. The second set of values has scattering in proportion to the density of states, which in doped crystals missed measurements by more, nearly always falling short, and sometimes had the wrong sign.", "The highest power factor is sought among the dopings of 10¹⁷ to 10²¹ per cm³ that give the coefficient the carriers' own sign, and leave the Fermi level within 0.5 eV of the gap.", "Doping only moves the Fermi level in the static crystal's bands, which is crude at 10²¹ per cm³. Phonon drag and polarons are left out, and whether the crystal can be so doped or so heated isn't calculated.", "The remaining notes are on the crystal's structure and ground state.", "The gap in r²SCAN+rVV10 is typically 20 to 30% too narrow, by our tests."], "caution": "Some of these results are doubtful; see the notes after them.", "values": {"net_doping_per_cm3": [1e+18, 1e+19, 1e+20, 1e+21], "seebeck_coefficient_microvolt_per_K": {"300 K": [-530, -333, -146, -38], "600 K": [-612, -414, -222, -77], "900 K": [-666, -468, -273, -110]}, "seebeck_coefficient_with_scattering_by_density_of_states_microvolt_per_K": {"300 K": [-497, -300, -119, -12], "600 K": [-573, -375, -182, -28], "900 K": [-616, -417, -222, -50]}, "seebeck_coefficient_by_axis_microvolt_per_K": {"best conducting": {"300 K": [-528, -331, -144, -36], "600 K": [-609, -411, -218, -73], "900 K": [-661, -463, -268, -105]}, "second": {"300 K": [-524, -327, -139, -27], "600 K": [-600, -402, -208, -106], "900 K": [-646, -448, -252, -143]}, "third": {"300 K": [-552, -355, -169, -55], "600 K": [-648, -451, -257, -56], "900 K": [-710, -512, -316, -83]}}, "conductivity_over_relaxation_time_1e18_per_ohm_m_s": {"300 K": [0.033, 0.33, 3.3, 29], "600 K": [0.032, 0.32, 3.2, 28], "900 K": [0.03, 0.3, 3.0, 27]}, "conductivity_over_relaxation_time_by_axis_1e18_per_ohm_m_s": {"best conducting": {"300 K": [0.054, 0.54, 5.3, 45], "600 K": [0.051, 0.51, 5.0, 43], "900 K": [0.048, 0.48, 4.7, 41]}, "second": {"300 K": [0.033, 0.33, 3.2, 22], "600 K": [0.03, 0.3, 2.9, 21], "900 K": [0.026, 0.26, 2.5, 21]}, "third": {"300 K": [0.012, 0.12, 1.3, 21], "600 K": [0.015, 0.15, 1.6, 21], "900 K": [0.017, 0.17, 1.8, 19]}}, "fermi_level_above_the_conduction_band_bottom_eV": {"300 K": [-0.1, -0.04, 0.04, 0.27], "600 K": [-0.25, -0.13, 0.01, 0.26], "900 K": [-0.42, -0.24, -0.04, 0.23]}, "conductivity_mass_in_electron_masses": {"300 K": [0.85, 0.85, 0.87, 0.96], "600 K": [0.88, 0.88, 0.89, 0.99], "900 K": [0.92, 0.93, 0.94, 1.0]}, "seebeck_mass_in_electron_masses": {"300 K": [1.3, 1.3, 1.3, 1.3], "600 K": [1.3, 1.3, 1.2, 1.3], "900 K": [1.3, 1.3, 1.3, 1.3]}, "highest_power_factor_over_relaxation_time_1e10_W_per_m_K2_s": {"300 K": 6.9, "600 K": 18, "900 K": 33}, "doping_at_that_power_factor_per_cm3": {"300 K": 1e+20, "600 K": 3e+20, "900 K": 7e+20}, "seebeck_coefficient_at_that_power_factor_microvolt_per_K": {"300 K": -146, "600 K": -136, "900 K": -132}, "gap_of_these_bands_eV": 3.15}, "structure": {"cell": {"a": 11.296, "b": 5.684, "c": 5.688, "beta": 120.38}, "sites": [["Si", "4g", 0, 0.2439, 0], ["Se", "4i", 0.3734, 0, 0.6543], ["S", "4i", 0.1137, 0, 0.9046]], "relaxed_in": "r²SCAN+rVV10", "starting_structure": "a calculated one from the Open Quantum Materials Database"}, "ground_state": {"method": "r²SCAN+rVV10", "program": "dft", "energy_above_hull_meV_per_atom": 15, "magnetic_order": "none"}, "notes_on_the_results": {"notes": ["The bands are r²SCAN's, corrected by a fit to HSE06's own levels at 61 k-points. Near the edges the fit misses a point that is left out of it by about 1 meV, on average.", "The bands have a gap of 3.15 eV, against a gap of 2.52 eV in r²SCAN with spin–orbit coupling.", "Within 0.3 eV of their bottom, the conduction bands have minima at the zone-boundary point k = (1, 0, 0) (one valley). Here k is in the reciprocal axes of the conventional cell. Valleys with a barrier of under 15 meV between them count as one."], "on_the_method": {"known_error": "In our only tests with gaps over 1 eV in r²SCAN, on three oxides and TiCoSb, whose gaps reach 2.2 eV, it fell short of all 14 measured coefficients, typically by a third."}}, "run_times": {"this_property": ["r²SCAN single point, 2 runs (6 atoms): 7 s (60 k-points) and 10 s (245 k-points) on 4 vCPUs (AMD EPYC).", "r²SCAN single point with band energies, 3 runs (6 atoms, 60 k-points): from 6 s (bands at 15 k-points) to 10 s (bands at 118 k-points) on 4 vCPUs (AMD EPYC), summing to 22 s.", "r²SCAN+SOC single point with band energies, 5 runs (6 atoms, 60 k-points): from 7 s (bands at 19 k-points) to 17 s (bands at 133 k-points) on 16 vCPUs (AMD EPYC), summing to 67 s.", "r²SCAN+SOC single point with band energies, 2 runs (6 atoms, 60 k-points): 14 s (bands at 6 k-points) and 19 s (bands at 13 k-points) on 4 vCPUs (AMD EPYC).", "Gaussian-process model of a hybrid's correction to the bands, 3 runs: 1 s each on 4 vCPUs (Intel Xeon), summing to 3 s.", "HSE06+SOC single point with band energies, 2 runs (6 atoms, 32 k-points, light settings): 61 s (bands at 20 k-points) and 67 s (bands at 28 k-points) on 16 vCPUs (AMD EPYC).", "BoltzTraP2, band interpolation and Boltzmann transport (6 atoms, 6 bands, 407 irreducible k-points): 6 s on 4 vCPUs (Intel Xeon).", "BoltzTraP2, band interpolation and search for valleys (6 atoms, 6 bands, 407 irreducible k-points): 3 s on 4 vCPUs (Intel Xeon).", "Together these used 58 vCPU-minutes."]}}